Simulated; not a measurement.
{"material": "amorphous SiO₂/largely crystalline HfO₂ with an oxide layer of 50% Ge and 50% Nb", "family": "dipole layers between amorphous silica and largely crystalline hafnia", "design": {"dopant": "Nb", "codopant": "Ge", "share": 50}, "added_cations_1e14_per_cm2": {"Ge": 3.63, "Nb": 3.63}, "method": "Learned potentials made this structure. NEP89 quenched the two films, and PET-MAD relaxed them, and then, with every mass set to 25 u, melted the middle of the stack at 5000 K, held it at 3200 K for 4.5 ps, cooled it to 1400 K in 9 ps and then to 100 K, and relaxed it. r²SCAN at 500 eV (PAW, Γ point, dipole correction) then relaxed it for up to 12 steps, towards 0.12 eV/Å. Atoms tagged 0 stayed where the potentials put them, and those tagged 2 moved as one body. The undoped stacks' and crystalline oxides' values were calculated beforehand in the DFT code, with the same PAW files. A threshold shift is the vacuum step of a blank, which is the same stack with a layer of HfO₂, less this stack's.", "check_against_measurements": "This method missed its check: for six elements, differences between mean shifts were 0.32 V off, where 0.25 was allowed and predicting no change gives 0.44. That supports a large change's direction, and not its size. The other quantities are unchecked. No measured shift was compared for Ge. No measured shift was compared for Nb.", "limits": "There is no silicon channel, gate metal or fixed charge, and the layer was put at the interface by hand. The potentials have no explicit long-range electrostatics. PET-MAD's energies favour large dipoles more than r²SCAN's do, so it probably exaggerates differences between layers. The slab's free faces can set its gap. The melt's height is fixed by an assumed volume for each oxide, which the added thickness mostly repeats.", "note": "This is one small glass. Its step scatters from glass to glass by 0.6 to 1.2 V, depending on the layer, so only the mean of many is a prediction. A state's shares are as the DFT code divides it among the atoms, and another division would give other shares.", "zero_of_the_shifts": "The blank only adds HfO₂ to HfO₂, which should shift nothing, yet its vacuum step lies 0.26 ± 0.05 V from that of the stack with no layer, for an unknown cause. So the zero of these shifts is unsure by about that much, and those from the blank were mostly more negative than the measured ones. This layer's mean shift is negative from the blank and positive from the stack with no layer, so the calculation doesn't show which way it moves a threshold.", "threshold_shift_of_all_cells_V": {"mean": -0.135, "standard_error": 0.064, "cells": 125, "mean_from_the_stack_with_no_layer": 0.124}, "r2SCAN": {"vacuum_step_hafnia_less_silica_eV": -2.011, "slab_gap_eV": 3.12, "highest_filled_state_shares": {"Si": 0.08, "O": 0.92, "Hf": 0.0, "Ge": 0.0, "Nb": 0.0}, "lowest_empty_state_shares": {"Si": 0.0, "O": 0.31, "Hf": 0.02, "Ge": 0.03, "Nb": 0.64}, "threshold_shift_V": 0.406, "largest_force_left_eV_per_angstrom": 0.074, "dopants": {"Ge": {"effective_coordination_number": 3.95, "oxygen_bond_angstrom": 1.751, "share_of_its_oxygens_on_Si": 0.07, "share_of_its_oxygens_on_Hf": 0.53}, "Nb": {"effective_coordination_number": 4.45, "oxygen_bond_angstrom": 1.898, "share_of_its_oxygens_on_Si": 0.25, "share_of_its_oxygens_on_Hf": 0.19}}, "Si_O_Si_bridges": 44, "oxygens_on_one_Si": 7, "O_O_bonds": 0}, "structure_from_the_learned_potentials": {"cell_angstrom": [10.5, 10.5, 30.0], "elements": "Si Si O O Si O O Si O Si Si Si O O O O Si Si O O O O Si O O O O O Si O Si O O O O O Si O Si O Si O O O O O O O O O Si O Si Si Si Si O Si O O O O O Si Si O O O O O O Si O Hf O Hf O O O O O O O O O Hf O Hf Hf O O O O O O Hf Hf O Hf Hf O O O O O O Hf Hf O Hf Hf Hf O O Hf O Hf O O Hf O Hf O O Hf Hf O Hf O O O O O O Hf O O O O Hf O Hf O O O Ge Ge O O O O Nb O O Ge O Nb O O O O Nb O O O O Nb O Ge O", "tags": "01100001000110100010110101011010010101101011100000010111000111101101010122212111112121121221121211112112222111212221222222221211222111221122111111111111111111111111111111", "positions_angstrom": [[4.136, 7.156, 6.656], [7.876, 9.554, 12.491], [7.83, 2.529, 11.269], [8.192, 3.64, 8.975], [0.783, 10.255, 6.308], [3.46, 0.611, 9.341], [5.888, 6.121, 8.875], [4.064, 6.332, 12.017], [10.328, 5.417, 8.253], [1.398, 2.364, 6.802], [1.23, 7.497, 6.228], [1.609, 1.23, 15.061], [1.292, 2.81, 14.887], [1.045, 3.868, 6.378], [2.223, 2.491, 11.107], [9.166, 0.664, 9.174], [3.33, 0.616, 7.733], [4.938, 7.411, 9.272], [4.121, 4.5, 15.941], [4.761, 0.127, 7.194], [4.713, 9.049, 13.891], [7.974, 1.76, 14.956], [5.347, 4.935, 7.853], [3.348, 0.193, 11.902], [4.253, 4.158, 8.762], [1.904, 8.634, 14.372], [7.31, 9.97, 7.41], [1.34, 6.408, 10.17], [8.981, 6.914, 11.276], [4.71, 5.647, 6.537], [7.778, 4.012, 10.488], [0.608, 2.029, 8.183], [0.932, 1.259, 5.673], [0.527, 0.599, 10.819], [3.703, 7.352, 8.215], [3.836, 4.871, 11.329], [5.804, 9.42, 7.478], [4.658, 2.362, 10.892], [0.825, 3.194, 11.565], [8.168, 1.87, 7.028], [10.445, 1.58, 9.588], [9.794, 10.191, 6.905], [9.339, 10.241, 12.57], [6.453, 1.35, 9.163], [2.548, 6.813, 12.444], [0.265, 6.257, 5.784], [1.03, 7.616, 7.857], [5.348, 8.243, 6.41], [2.071, 10.156, 7.327], [5.714, 8.797, 8.982], [7.937, 3.423, 7.401], [10.366, 3.076, 10.258], [8.584, 0.428, 7.652], [3.372, 1.352, 10.784], [4.698, 3.909, 10.353], [1.205, 6.219, 11.772], [6.418, 3.913, 7.224], [10.377, 4.962, 6.691], [2.784, 7.264, 5.8], [4.578, 7.341, 10.849], [10.318, 6.932, 12.228], [8.496, 5.346, 11.127], [10.438, 2.338, 12.626], [0.256, 6.779, 9.022], [7.031, 1.292, 10.568], [6.216, 4.349, 10.615], [2.973, 2.084, 7.104], [9.466, 7.414, 9.785], [0.846, 8.879, 5.457], [1.063, 4.651, 12.157], [8.918, 4.305, 6.446], [0.068, 0.739, 12.415], [3.673, 0.208, 24.479], [10.292, 7.206, 23.015], [6.159, 1.956, 22.715], [8.994, 5.518, 20.402], [6.156, 5.455, 22.722], [7.395, 1.699, 19.018], [4.957, 1.608, 18.891], [7.727, 3.98, 20.048], [4.967, 6.288, 13.35], [6.792, 3.56, 17.086], [0.907, 8.954, 22.723], [9.047, 9.71, 15.991], [0.905, 5.456, 22.728], [1.016, 7.287, 18.938], [4.843, 8.915, 18.792], [2.38, 1.957, 24.107], [6.194, 0.063, 18.578], [8.921, 3.705, 24.484], [8.882, 1.961, 22.519], [2.767, 6.027, 18.331], [9.818, 0.221, 20.898], [3.635, 1.963, 22.523], [7.393, 8.73, 18.006], [10.292, 3.706, 23.012], [3.647, 2.077, 20.375], [7.969, 8.028, 11.903], [0.91, 3.478, 19.272], [8.794, 1.979, 20.368], [6.157, 8.955, 22.72], [9.85, 9.341, 18.682], [0.138, 5.382, 19.203], [3.633, 8.954, 22.526], [3.67, 3.705, 24.481], [8.879, 5.455, 22.527], [2.378, 5.454, 24.112], [3.566, 8.823, 20.423], [3.88, 3.705, 18.658], [8.736, 8.972, 20.448], [2.378, 8.954, 24.11], [0.86, 0.261, 18.394], [8.921, 0.208, 24.474], [8.92, 7.206, 24.485], [7.627, 8.954, 24.108], [10.126, 7.339, 20.803], [10.295, 0.206, 23.006], [6.48, 3.704, 24.533], [3.63, 5.455, 22.525], [7.629, 1.957, 24.104], [3.67, 7.205, 24.48], [5.045, 0.206, 23.009], [6.482, 0.208, 24.533], [1.23, 3.704, 24.539], [3.725, 5.416, 20.275], [7.627, 5.454, 24.11], [7.703, 7.056, 20.014], [6.083, 3.412, 18.93], [1.232, 0.207, 24.533], [1.23, 7.208, 24.543], [6.479, 7.206, 24.536], [10.064, 3.589, 20.891], [10.127, 1.901, 18.843], [4.296, 0.188, 20.921], [5.042, 3.705, 23.008], [8.881, 8.952, 22.525], [4.961, 3.637, 20.894], [4.902, 7.21, 20.789], [0.907, 1.958, 22.72], [5.042, 7.204, 23.009], [2.323, 3.869, 20.617], [6.094, 7.286, 18.767], [7.11, 9.996, 20.314], [2.035, 1.606, 19.305], [3.676, 7.055, 15.716], [1.999, 7.516, 15.69], [3.13, 4.586, 17.361], [1.091, 0.699, 16.49], [1.156, 5.968, 15.393], [6.126, 6.71, 16.686], [1.856, 9.322, 19.468], [3.228, 9.84, 13.644], [7.261, 9.62, 13.978], [6.984, 0.002, 11.511], [7.597, 0.074, 15.398], [9.442, 3.856, 16.78], [0.283, 4.296, 15.535], [1.501, 8.254, 17.169], [6.631, 4.68, 14.72], [6.38, 0.243, 16.593], [1.528, 3.854, 17.292], [5.182, 5.978, 15.279], [5.5, 5.435, 19.038], [9.671, 6.999, 17.519], [1.054, 0.433, 13.686], [2.387, 7.045, 20.474], [7.852, 3.558, 15.563], [3.182, 0.811, 14.899], [8.98, 8.532, 17.281], [9.353, 4.344, 14.386]]}, "structure_after_r2SCAN": {"cell_angstrom": [10.5, 10.5, 30.0], "elements": "Si Si O O Si O O Si O Si Si Si O O O O Si Si O O O O Si O O O O O Si O Si O O O O O Si O Si O Si O O O O O O O O O Si O Si Si Si Si O Si O O O O O Si Si O O O O O O Si O Hf O Hf O O O O O O O O O Hf O Hf Hf O O O O O O Hf Hf O Hf Hf O O O O O O Hf Hf O Hf Hf Hf O O Hf O Hf O O Hf O Hf O O Hf Hf O Hf O O O O O O Hf O O O O Hf O Hf O O O Ge Ge O O O O Nb O O Ge O Nb O O O O Nb O O O O Nb O Ge O", "tags": "01100001000110100010110101011010010101101011100000010111000111101101010122212111112121121221121211112112222111212221222222221211222111221122111111111111111111111111111111", "positions_angstrom": [[4.136, 7.156, 6.656], [8.001, 9.432, 12.444], [7.88, 2.489, 11.251], [8.192, 3.64, 8.975], [0.783, 10.255, 6.308], [3.46, 0.611, 9.341], [5.888, 6.121, 8.875], [4.088, 6.247, 11.98], [10.328, 5.417, 8.253], [1.398, 2.364, 6.802], [1.23, 7.497, 6.228], [1.828, 1.04, 14.901], [1.504, 2.622, 14.701], [1.045, 3.868, 6.378], [2.252, 2.355, 11.237], [9.166, 0.664, 9.174], [3.33, 0.616, 7.733], [4.938, 7.411, 9.272], [4.369, 4.301, 15.762], [4.761, 0.127, 7.194], [4.922, 8.85, 13.738], [8.136, 1.52, 14.954], [5.347, 4.935, 7.853], [3.526, 0.066, 11.831], [4.253, 4.158, 8.762], [2.135, 8.486, 14.347], [7.31, 9.97, 7.41], [1.335, 6.345, 10.164], [9.024, 6.826, 11.28], [4.71, 5.647, 6.537], [7.783, 3.971, 10.489], [0.608, 2.029, 8.183], [0.932, 1.259, 5.673], [0.594, 0.488, 10.729], [3.703, 7.352, 8.215], [3.825, 4.808, 11.287], [5.804, 9.42, 7.478], [4.675, 2.335, 10.874], [0.848, 3.073, 11.623], [8.168, 1.87, 7.028], [10.488, 1.533, 9.579], [9.794, 10.191, 6.905], [9.51, 10.009, 12.529], [6.48, 1.309, 9.173], [2.578, 6.704, 12.437], [0.265, 6.257, 5.784], [1.03, 7.616, 7.857], [5.348, 8.243, 6.41], [2.071, 10.156, 7.327], [5.714, 8.797, 8.982], [7.937, 3.423, 7.401], [10.421, 3.0, 10.292], [8.584, 0.428, 7.652], [3.433, 1.294, 10.803], [4.72, 3.863, 10.333], [1.23, 6.113, 11.763], [6.418, 3.913, 7.224], [10.377, 4.962, 6.691], [2.784, 7.264, 5.8], [4.572, 7.309, 10.845], [10.353, 6.834, 12.237], [8.541, 5.271, 11.127], [10.444, 2.142, 12.616], [0.256, 6.779, 9.022], [7.19, 1.213, 10.511], [6.229, 4.326, 10.619], [2.973, 2.084, 7.104], [9.48, 7.397, 9.804], [0.846, 8.879, 5.457], [1.084, 4.547, 12.178], [8.918, 4.305, 6.446], [0.189, 0.562, 12.341], [3.938, -0.235, 24.246], [10.558, 6.762, 22.782], [6.424, 1.513, 22.482], [9.22, 5.057, 20.192], [6.421, 5.012, 22.49], [7.676, 1.412, 18.596], [5.208, 1.287, 18.701], [7.933, 3.563, 19.885], [5.054, 6.13, 13.264], [7.021, 3.458, 16.906], [1.172, 8.511, 22.49], [9.209, 9.424, 15.946], [1.17, 5.013, 22.496], [1.244, 6.901, 18.831], [5.182, 8.526, 18.662], [2.645, 1.513, 23.874], [6.451, -0.245, 18.548], [9.186, 3.261, 24.251], [9.147, 1.518, 22.287], [2.992, 5.703, 18.146], [10.211, -0.258, 20.678], [3.9, 1.52, 22.29], [7.788, 8.478, 18.202], [10.557, 3.262, 22.779], [3.875, 1.684, 20.153], [7.982, 7.898, 11.9], [1.104, 3.015, 19.058], [8.976, 1.404, 20.119], [6.422, 8.512, 22.487], [10.223, 8.824, 18.524], [0.381, 4.972, 19.021], [3.898, 8.51, 22.294], [3.936, 3.262, 24.249], [9.144, 5.012, 22.294], [2.644, 5.011, 23.879], [3.847, 8.411, 20.224], [4.108, 3.355, 18.423], [8.992, 8.579, 20.211], [2.643, 8.511, 23.878], [1.156, -0.192, 18.158], [9.186, -0.235, 24.241], [9.185, 6.762, 24.252], [7.893, 8.511, 23.875], [10.381, 6.95, 20.576], [10.561, -0.237, 22.774], [6.745, 3.261, 24.3], [3.895, 5.012, 22.292], [7.894, 1.513, 23.871], [3.935, 6.762, 24.247], [5.31, -0.237, 22.776], [6.747, -0.236, 24.3], [1.495, 3.261, 24.306], [3.945, 5.01, 20.061], [7.892, 5.011, 23.877], [7.932, 6.626, 19.907], [6.327, 3.069, 18.715], [1.498, -0.237, 24.3], [1.495, 6.764, 24.31], [6.744, 6.763, 24.303], [10.281, 3.109, 20.652], [10.364, 1.388, 18.633], [4.675, -0.228, 20.663], [5.307, 3.262, 22.775], [9.147, 8.508, 22.292], [5.186, 3.236, 20.664], [5.149, 6.779, 20.592], [1.173, 1.514, 22.487], [5.307, 6.76, 22.776], [2.544, 3.436, 20.38], [6.375, 6.89, 18.59], [7.655, 10.087, 20.273], [2.307, 1.201, 19.031], [3.966, 6.89, 15.698], [2.278, 7.294, 15.594], [3.346, 4.274, 17.162], [1.301, 0.451, 16.294], [1.471, 5.726, 15.299], [6.468, 6.532, 16.529], [2.178, 8.944, 19.313], [3.441, 9.66, 13.536], [7.39, 9.492, 13.922], [7.184, -0.078, 11.451], [7.772, -0.165, 15.382], [9.678, 3.54, 16.634], [0.514, 4.09, 15.416], [1.647, 7.985, 17.053], [6.854, 4.515, 14.546], [6.533, -0.207, 16.555], [1.748, 3.536, 17.106], [5.436, 5.786, 15.144], [5.72, 5.072, 18.834], [9.769, 6.558, 17.273], [1.263, 0.256, 13.531], [2.627, 6.644, 20.319], [8.084, 3.366, 15.409], [3.41, 0.652, 14.758], [9.211, 8.154, 17.143], [9.559, 4.21, 14.288]]}, "run_times": ["melt and quench of 2 cells with the learned potential PET-MAD, 64 runs (170 atoms): 2,487 to 5,472 s each on 4 vCPUs (AMD EPYC, Intel Xeon).", "r²SCAN relaxation, 128 runs (170 atoms): 121 to 1,749 s each on 16 vCPUs (AMD EPYC, Intel Xeon).", "HSE06 single point, 4 runs (170 atoms): 461 to 986 s each on 16 vCPUs (AMD EPYC, Intel Xeon)."]}